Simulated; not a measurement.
{"formula": "La2PTe", "space_group": "R-3m", "property": "orbital make-up of the electronic states", "method": {"name": "r²SCAN+rVV10, with Löwdin's projections of the states", "program": "our DFT code", "known_error": "In our tests on 61 crystals, our DFT code and VASP agreed within 0.05 eV on a centre and 1 point on a share nine times in ten, but another choice of orbitals often changes a share by 10 to 60% of itself, and typically moves a centre by 0.1 eV, or by 0.3 for an early metal's d and 0.7 for a metal's p."}, "notes": ["Our DFT code projects the states on free atoms' orbitals, made orthogonal by Löwdin's method, and our own script averages over energy, so counts and shares are approximate.", "A shell's centre is the mean energy of the middle 80% of its filled states, over all its element's atoms, and its marks are the means around their 10% and 90% points. Its count includes its share of the bonds, so a formally empty shell has one too.", "Energies are from the Fermi level, and states are counted down to −12 eV, or −17 for La 5d, P 3p, Te 5s and Te 5p. A shell may have gaps between its marks, so its centre is a mean and needn't be a level. Weight in a distant band can pull a mark far out, and the centre too.", "Densities of states are of both spins, and are converged to about 5%, except beside narrow peaks and in dips. Those at the Fermi level are averaged over about 0.1 eV, so beside a steep edge they take in its tail.", "The rest of the states lies in shells that aren't named, such as most elements' outer s, or in no orbital, as between the atoms. Most metals' empty p shells aren't projected on, so their neighbours' counts and shares take in part of that weight.", "The d shell of La is wide enough to take in part of the neighbours' states, so its weight in the filled states and at the Fermi level can be too high.", "The f shell of La is empty in the free atom, so its count is mixed in from other states, and its weight in the filled states and at the Fermi level depends much on the projection.", "These states are calculated without spin–orbit coupling, which would split Te 5p."], "values": {"filled_shells": {"La 5d": {"electrons_per_atom": 2.0, "centre_eV": null, "lower_mark_eV": null, "upper_mark_eV": -0.3}, "La 4f": {"electrons_per_atom": 0.2, "centre_eV": -2.3, "lower_mark_eV": -5.2, "upper_mark_eV": -0.2}, "P 3p": {"electrons_per_atom": 3.8, "centre_eV": -2.62, "lower_mark_eV": -3.5, "upper_mark_eV": -2.2}, "Te 5s": {"electrons_per_atom": 1.6, "centre_eV": -11.79, "lower_mark_eV": -11.9, "upper_mark_eV": -11.5}, "Te 5p": {"electrons_per_atom": 4.4, "centre_eV": -3.48, "lower_mark_eV": -4.4, "upper_mark_eV": -2.4}}, "states_at_the_fermi_level_per_eV_per_atom": 0.44, "mean_states_per_eV_per_atom_in_ranges_from_the_fermi_level": {"−1.5 to 0 eV": 0.17, "−0.3 to 0 eV": 0.41, "0 to 0.3 eV": 0.44, "0 to 1.5 eV": 0.74}, "shares_at_the_fermi_level_percent": {"La 5d": 77, "La 4f": 11, "Te 5p": 4, "P 3p": 3, "the rest": 4}, "states_at_the_fermi_level_per_eV_per_atom_of_its_element": {"La 5d": 0.68, "La 4f": 0.095, "P 3p": 0.06, "Te 5s": 0.002, "Te 5p": 0.077}}, "structure": {"cell": {"a": 4.358, "c": 22.256}, "sites": [["La", "6c", 0, 0, 0.261], ["P", "3a", 0, 0, 0], ["Te", "3b", 0, 0, 0.5]], "relaxed_in": "r²SCAN+rVV10", "starting_structure": "a calculated one from the Alexandria database"}, "ground_state": {"method": "r²SCAN+rVV10", "program": "our DFT code", "energy_above_hull_meV_per_atom": 0, "magnetic_order": "none"}, "notes_on_the_results": {"notes": ["Part of La 5d lies far down, among the s bands, which pull its lower mark down to −8.3 eV, and can pull its centre too, which comes out at −2.99 eV, so neither is given as a value.", "Within 1.5 eV of the Fermi level the density of states, per eV and atom and averaged over about 0.1 eV, is highest (1.60) at the upper end of that range. Unaveraged, it is under 0.002, as in a gap or a very light band, from about −1.67 to −1.12 eV."]}, "run_times": {"this_property": ["Our DFT code, r²SCAN+rVV10 single point with density of states (4 atoms, 10×10×10 k-mesh, 18×18×18 k-mesh for the density of states): 16 s on 16 vCPUs (AMD EPYC)."]}}